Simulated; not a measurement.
{"formula": "Cu3Te2Se", "space_group": "Imm2", "property": "optical response and colour of a metal", "method": {"name": "r²SCAN", "program": "dft", "known_error": "In our tests on 21 metals, its reflectance near 633 nm missed the measured one by 4 percentage points in the median, but by 19 to 28 in copper, TiN and AuAl₂, and in an earlier test by 38 in VN."}, "notes": ["The spectrum is that of independent particles, without local fields or spin–orbit coupling. The free electrons' damping isn't calculated, but taken as 0.1 eV. The transitions between bands are smeared by 0.1 eV, and their lifetimes, which would smooth peaks and dips, are left out.", "A reflectance is a flat surface's at normal incidence, and the colour is that of its mirror reflection in daylight. They and ε are means over polarisations. The film is free-standing and has that mean ε, and the sunlight is AM1.5G. The sphere is far smaller than the wavelength, and a value for a range is a mean over photon energy. The dip is the lowest clear local minimum from 390 to 750 nm, and its place is only rough.", "r²SCAN puts the filled d bands of Cu too high, so any transitions from them begin too low, in a true metal by some tenths of an eV.", "The lowest plasmon is taken as the first energy at which ε₁ rises through zero with an ε₂ under 2, or under 5 if that zero is sharp. The strongest peak of energy loss can lie far higher."], "caution": "The crystal's structure or ground state is in some doubt; see the notes after the results.", "values": {"unscreened_plasma_energy_of_free_electrons_eV": 4.91, "least_unscreened_plasma_energy_over_polarisations_eV": 4.22, "polarisation_of_plasmon_and_onset": "along a", "lowest_plasmon_eV": 2.59, "interband_onset_eV": null, "width_of_clear_window_above_plasmon_eV": 0.0, "reflectance_percent": {"450 nm": 16, "550 nm": 76, "633 nm": 83, "650 nm": 85}, "permittivity_at_633_nm": {"ε1": -5.9, "ε2": 1.5}, "dip_in_reflectance": {"wavelength_nm": 480, "reflectance_percent": 12}, "interband_ε2": {"0.5 eV": 45, "0.75 eV": 27, "1 eV": 12, "1.25 eV": 5.3, "1.5 eV": 2.9, "2 eV": 1.2, "3 eV": 1.7, "5 eV": 8.2}, "plasmonic_quality_−ε1/ε2_at_633_nm": 3.8, "colour_CIELAB": {"L*": 87, "a*": -3, "b*": 67, "C*": 67}, "sunlight_absorbed_by_an_opaque_piece_percent": 28, "daylight_through_a_10_nm_film_percent": 85, "width_of_hyperbolic_range_eV": 0.02, "absorption_of_a_small_sphere_in_water_um2_per_um3": {"400 to 700 nm": 54, "700 to 1350 nm": 3.9}, "mean_interband_ε2_from_800_to_2500_nm": 16}, "structure": {"cell": {"a": 3.927, "b": 11.968, "c": 5.914}, "sites": [["Cu", "2a", 0, 0, 0], ["Cu", "4d", 0, 0.343, 0.0422], ["Te", "4d", 0, 0.1641, 0.2723], ["Se", "2b", 0, 0.5, 0.2804]], "relaxed_in": "r²SCAN", "starting_structure": "a calculated one from the Alexandria database"}, "ground_state": {"method": "r²SCAN", "program": "dft", "energy_above_hull_meV_per_atom": 28, "magnetic_order": "none"}, "notes_on_the_results": {"notes": ["The free electrons' plasma energy is 4.91 eV (5.4 along a, 5.0 along b and 4.2 along c). The plasmon is given for light polarised along a, where the crystal conducts best. With the transitions between bands, the lowest plasmon lies at 2.59 eV, where that polarisation's ε₁ rises through zero and ε₂, with the free electrons' part, is 1.3. By axis, the lowest plasmons are: 2.59 eV along a, 2.53 eV along b and 2.42 eV along c.", "Up to 8 eV, the mean ε₂ of the transitions between bands has local peaks of 2.3 at 2.8 eV and 14 at 5.3 eV. For light polarised along a, the ε₂ of the transitions between bands is already over 1 at 0.3 eV, the lowest energy that is looked at, so no onset is given. But it falls under 1 higher up. Counting only energies below 5 eV, it stays there longest from 2.10 eV, and that stretch ends at 2.57 eV. It is over 1 at the plasmon, so no clear window, in which it would stay under 1, opens there.", "At 633 nm, depending on the polarisation, it reflects 86% along a, 84% along b and 81% along c, a contrast of 4 points by the unrounded values.", "Between 0.5 and 5 eV, a small sphere of it in water absorbs with its most prominent peak at 2.23 eV, where its cross-section for each volume is 165 μm² per μm³ and ε is −3.8 + 0.97i for the polarisation that absorbs most. The sphere's plasmon needs ε₁ near −3.5 and a small ε₂.", "From 5.31 eV to 5.87 eV, ε₁ is negative for one polarisation and positive for another, and that is the widest of several such stretches. But to count as hyperbolic it has to be larger in size than ε₂ in both, and no such range is 0.05 eV wide. Within that stretch it comes nearest at 5.60 eV, where ε is 1.9 + 9.0i along a, −1.1 + 10i along b and −2.0 + 8.8i along c.", "The remaining notes are on the crystal's structure and ground state.", "Another structure of this formula, one built by analogy with a form of Cu₃Te₂S, in space group Cmcm, lies 22 meV per atom below the crystal."]}, "run_times": {"this_property": ["r²SCAN single point with independent-particle optics (6 atoms, 432 k-points, 40 empty bands): 13 min on 4 vCPUs (AMD EPYC)."]}}